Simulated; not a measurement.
{"formula": "PbAt2", "space_group": "R-3m", "property": "relaxed structure and formation energy", "method": {"name": "r²SCAN+rVV10", "program": "dft", "known_error": "On layered crystals in our tests, it missed measured formation enthalpies by 0.08 eV per atom and volumes by 1.9% on average."}, "notes": ["A learned potential took the relaxation's first steps, and DFT finished it. No distortion of lower symmetry was looked for, except any that an order of spins or orbitals brings, so the crystal may be unstable against one.", "The values with spin–orbit coupling rest on a further run, with no atom moved. All the others leave it out. In our tests on four compounds of Pb, formation energies lay 0.12 eV per atom below measured enthalpies on average without the coupling, and 0.03 below with it.", "The hull is built from a list of measured and predicted phases of these elements, in the same method. Most of those were relaxed by a learned potential and then loosely by DFT, which in a few left the potential's cell as it was.", "Nearly all the compounds of At from which the hull is built are copies of like elements' compounds, so a missing competing phase is likelier than usual.", "Spin–orbit coupling, left out unless a result names it, is strong in At. In our r²SCAN tests it raised four astatides' formation energies by 0.2 eV per At atom, lowered KAtF₄'s by as much, and narrowed the astatides' gaps by up to 0.9 eV.", "Astatine has no stable isotope, so this crystal is radioactive.", "Its two gaps alone don't show whether spin–orbit coupling has inverted the bands.", "Without spin–orbit coupling, the gap in r²SCAN+rVV10 of a compound of Pb, Bi or Po can be far wider than the real one, as it is in PbTe and Bi₂Te₃.", "With spin–orbit coupling a gap in r²SCAN+rVV10 is usually too narrow, unless the bands are inverted, so it needn't be nearer the real one than the gap without."], "structure": {"cell": {"a": 4.606, "c": 21.919}, "sites": [["Pb", "3a", 0, 0, 0], ["At", "6c", 0, 0, 0.2433]], "relaxed_in": "r²SCAN+rVV10", "before_relaxation": {"source": "a guess, made by putting other elements into another crystal's structure, with its cell estimated from like compounds, by learned potentials and a fit to DFT's volumes", "space_group": "R-3m", "cell": {"a": 4.644, "c": 22.846}, "sites": [["Pb", "3a", 0, 0, 0], ["At", "6c", 0, 0, 0.2437]]}}, "values": {"formation_energy_eV_per_atom": -0.568, "energy_above_hull_meV_per_atom": 0, "band_gap_eV": 1.86, "gap_is_direct": true, "least_direct_gap_eV": 1.86, "density_g_per_cm3": 7.76, "volume_Å3_per_atom": 44.75, "magnetic_order": "none", "formation_energy_with_spin_orbit_eV_per_atom": -0.422, "band_gap_with_spin_orbit_eV": 0.63, "least_direct_gap_with_spin_orbit_eV": 0.63, "dimensions_of_bonding": 2, "is_polar": false, "nearest_neighbours_Å": {"Pb–At": 3.31}, "neighbours": {"Pb": "6 At at 3.31 Å [PbAt₆ octahedron]", "At": "3 Pb at 3.31 Å"}, "lowest_mixture_of_other_formulas": [{"formula": "PbAt3", "space_group": "C2/m", "share_of_atoms": 0.889, "formation_energy_eV_per_atom": -0.389, "structure_is_by_analogy": true}, {"formula": "Pb", "share_of_atoms": 0.111}], "energy_above_that_mixture_meV_per_atom": -222}, "notes_on_the_results": {"notes": ["The strongest bonds, judged by their lengths, form layers, and the shortest contact between those is At–At at 4.28 Å.", "The formation energy is relative to fcc Pb and solid At₂ (a calculated form, as the solid has never been made).", "Another structure of this formula, one built by analogy with a form of PbI₂, in space group P6_3mc, lies 2 meV per atom below the crystal, which counts as a tie, and has nearly the same volume.", "The relaxed crystal is itself among the listed phases, one built by analogy with a form of PbI₂.", "No moments survive from a start with parallel spins.", "The band gap is direct, at the zone-boundary point k = (0, 0, 1.5). Here k is in the reciprocal axes of the conventional cell."]}, "run_times": {"relaxation_and_ground_state": ["The learned potential PET-MAD, first guess at the structure, which DFT may not use (3 atoms): 11 s on 4 vCPUs (AMD EPYC).", "r²SCAN+rVV10 single point, 2 runs (3 atoms): 6 s (49 k-points) and 19 s (64 k-points, spin-polarised) on 4 vCPUs (AMD EPYC).", "r²SCAN+rVV10 relaxation, 2 runs (3 atoms): 21 s (256 k-points, 3 steps) and 2.8 min (64 k-points, 30 steps) on 4 vCPUs (AMD EPYC).", "r²SCAN+rVV10 single point with band energies, 2 runs (3 atoms, 108 k-points): 8 s (bands at 12 k-points) and 9 s (bands at 68 k-points) on 4 vCPUs (AMD EPYC).", "r²SCAN+rVV10+SOC single point with band energies (3 atoms, 49 k-points, bands at 10 k-points): 23 s on 4 vCPUs (AMD EPYC).", "r²SCAN+rVV10+SOC single point with band energies (3 atoms, 49 k-points, with a search for the band edges over many further k-points): 25 s on 16 vCPUs (AMD EPYC).", "Together these used 24 vCPU-minutes."]}}